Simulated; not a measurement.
{"formula": "BaY2F8", "space_group": "I-42m", "property": "Bader charges", "method": {"name": "r²SCAN, with Bader's analysis of the density", "program": "our DFT code", "known_error": "In our tests on over 100 crystals, our DFT code's and VASP's mean charges of an element differed by 0.01 e in the median, and by about 0.3 e at most, in perchlorates, where our DFT code's match a calculation with all the electrons."}, "notes": ["A Bader charge is not an oxidation state: in a salt it's usually smaller, and in an alloy it also counts how the atoms share the space.", "Our own script averages the atoms' charges, and gives any maximum of the density on a bond between two like atoms of a non-metal or metalloid to those atoms.", "The remaining notes are on the crystal's structure and ground state.", "The gap of a halide in r²SCAN is typically 25 to 35% too narrow, by our tests."], "structure": {"cell": {"a": 5.367, "c": 13.455}, "sites": [["Ba", "2a", 0, 0, 0], ["Y", "4e", 0, 0, 0.311], ["F", "8i", 0.2059, 0.2059, 0.1912], ["F", "8i", 0.2063, 0.2063, 0.4143]], "relaxed_in": "r²SCAN", "starting_structure": "a calculated one from the Materials Project"}, "values": {"mean_charges_e": {"Ba": 1.75, "Y": 2.4, "F": -0.82}, "mean_basin_volumes_Å3": {"Ba": 26.0, "Y": 12.6, "F": 17.7}}, "ground_state": {"method": "r²SCAN", "program": "our DFT code", "energy_above_hull_meV_per_atom": 138, "magnetic_order": "none"}, "notes_on_the_results": {"notes": ["The remaining notes are on the crystal's structure and ground state.", "The crystal's relaxation began in space group I-4 with 11 atoms in the primitive cell, and ended within 0.03 Å of the higher symmetry of space group I-42m.", "The crystal lies 138 meV per atom above another structure of this formula, one from the Materials Project in space group C2/m."]}, "run_times": {"this_property": ["Our DFT code, r²SCAN single point with Bader charges (11 atoms, 200 k-points): 23 s on 4 vCPUs (Intel Xeon)."]}}